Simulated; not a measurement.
{"formula": "Sr3Y2PuN6", "space_group": "C2/m", "property": "magnetic ordering temperature, exchange couplings and magnons", "method": {"name": "r²SCAN fit to collinear orders' energies, with a classical Monte Carlo", "program": "The DFT code and UppASD 6.0.2", "known_error": "Our tests had too few crystals with such spins to give its error."}, "notes": ["The couplings are from the energies of collinear orders, with the relaxed crystal held. 10 runs were made, in cells of up to 24 atoms. The k-meshes have 48 to 60 points.", "The Curie–Weiss temperature is much rougher than an ordering temperature, and can have the wrong sign where couplings compete.", "With the same couplings, quantum spins S would have mean-field and Curie–Weiss temperatures (S + 1)/S times as large as these classical ones.", "The remaining notes are on the crystal's structure and ground state.", "A partly filled 5f shell has several states in r²SCAN, and a calculation can end in one that is up to 0.1 eV per atom above the lowest, with another gap and another ranking of the magnetic orders.", "r²SCAN puts the filled 5f levels of plutonium too high and the empty ones too low, so the real gap may be much wider than r²SCAN's.", "r²SCAN can choose the wrong magnetic order, or give one to a crystal that really has none."], "caution": "The crystal's structure or ground state is in some doubt; see the notes after the results.", "structure": {"cell": {"a": 6.129, "b": 10.524, "c": 6.31, "beta": 108.83}, "sites": [["Sr", "2a", 0, 0, 0], ["Sr", "4g", 0, 0.3328, 0], ["Y", "4h", 0, 0.1649, 0.5], ["Pu", "2d", 0, 0.5, 0.5], ["N", "4i", 0.2558, 0, 0.7084], ["N", "8j", 0.2211, 0.348, 0.7039]], "relaxed_in": "r²SCAN", "starting_structure": "a calculated one from the Alexandria database"}, "values": {"curie_temperature_K": null}, "ground_state": {"method": "r²SCAN", "program": "dft", "energy_above_hull_meV_per_atom": 8, "magnetic_order": "ferromagnetic"}, "notes_on_the_results": {"notes": ["Because of the f moments of Pu, none of the figures below is given as a value.", "They are fitted to E = −Σ J e·e over pairs of unit vectors, so a positive J favours parallel spins. There are 5 couplings, out to 8.0 Å, which take in those of longer bonds. They have as many terms as there are energies, so nothing tests the fit. The spins are Pu 2.0 μB, by the orders' net moments. Spin–orbit coupling is left out, and the functional describes the f moments of Pu badly, so what follows may be far from the truth.", "The chief couplings in meV, each with the first atom's number of such neighbours: Pu–Pu +2.35 (4 at 6.09 Å), −0.23 (2 at 6.13 Å), +0.11 (2 at 6.31 Å), −0.24 (2 at 7.24 Å), +0.31 (4 at 8.03 Å).", "All of one atom's couplings add up to: Pu +9.90 meV.", "In the model this order is stable against every small turn, so no spiral, canting or other order lies lower.", "In a classical Monte Carlo (UppASD) it orders at 25 K, against 38 K in mean field. The Curie–Weiss temperature is +38 K for these classical spins.", "Magnons, by UppASD's linear spin-wave theory without anisotropy: their band is 21 meV wide, and the stiffness D of ħω = Dq² is 43 meV Å², the geometric mean of three principal values that run from 17 to 150. That is an exchange stiffness A of 0.18 pJ/m.", "The remaining notes are on the crystal's structure and ground state.", "The ground state's moments on plutonium are the spins alone, without the orbital moments that spin–orbit coupling brings. The real moments on plutonium, and their order, may be quite different, or they may vanish."]}, "run_times": {"this_property": ["r²SCAN single point, 10 runs (24 atoms, spin-polarised): from 54 s (48 k-points) to 2.8 min (60 k-points) on 16 vCPUs (Intel Xeon), summing to 13 min.", "UppASD, classical Heisenberg Monte Carlo temperature scan with the model's ground state and spin waves (1 spin and 7 couplings per cell, supercells of some thousands of spins): 23 s on 16 vCPUs (AMD EPYC).", "Together these used 3.7 vCPU-hours."]}}